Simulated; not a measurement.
{"formula": "SrLuCuTe3", "space_group": "Cmcm", "property": "Bader charges", "method": {"name": "r²SCAN+rVV10, with Bader's analysis of the density", "program": "our DFT code", "known_error": "In our tests on over 100 crystals, our DFT code's and VASP's mean charges of an element differed by 0.01 e in the median, and by about 0.3 e at most, in perchlorates, where our DFT code's match a calculation with all the electrons."}, "notes": ["Sites are numbered by element in the order of the structure's list, and are given only where an element's atoms differ by 0.05 e or more.", "A Bader charge is not an oxidation state: in a salt it's usually smaller, and in an alloy it also counts how the atoms share the space.", "Our own script averages the atoms' charges, and gives any maximum of the density on a bond between two like atoms of a non-metal or metalloid to those atoms.", "The values leave out spin–orbit coupling.", "The remaining notes are on the crystal's structure and ground state.", "r²SCAN+rVV10 puts Cu's and Ag's filled d levels too high, so such a compound's gap is typically 0.6 to 1.1 eV too narrow, and can close.", "With spin–orbit coupling a gap in r²SCAN+rVV10 is usually too narrow, so it needn't be nearer the real one than the gap without."], "values": {"mean_charges_e": {"Sr": 1.49, "Lu": 1.8, "Cu": 0.14, "Te": -1.15}, "charges_of_unlike_sites_e": {"Te1": -1.11, "Te2": -1.16}, "mean_basin_volumes_Å3": {"Sr": 20.3, "Lu": 15.4, "Cu": 15.8, "Te": 40.0}}, "structure": {"cell": {"a": 4.286, "b": 14.38, "c": 11.127}, "sites": [["Sr", "4c", 0, 0.245, 0.25], ["Lu", "4a", 0, 0, 0], ["Cu", "4c", 0, 0.5303, 0.25], ["Te", "4c", 0, 0.9222, 0.25], ["Te", "8f", 0, 0.3605, 0.5614]], "relaxed_in": "r²SCAN+rVV10", "starting_structure": "a calculated one from the Open Quantum Materials Database"}, "ground_state": {"method": "r²SCAN+rVV10", "program": "our DFT code", "energy_above_hull_meV_per_atom": 0, "magnetic_order": "none"}, "run_times": {"this_property": ["Our DFT code, r²SCAN+rVV10 single point with Bader charges (12 atoms, 108 k-points): 66 s on 4 vCPUs (Intel Xeon)."]}}